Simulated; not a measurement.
{"formula": "Ir2B", "space_group": "Fdd2", "property": "orbital make-up of the electronic states", "method": {"name": "r²SCAN, with Löwdin's projections of the states", "program": "our DFT code", "known_error": "In our tests on 61 crystals, our DFT code and VASP agreed within 0.05 eV on a centre and 1 point on a share nine times in ten, but another choice of orbitals often changes a share by 10 to 60% of itself, and typically moves a centre by 0.1 eV, or by 0.3 for an early metal's d and 0.7 for a metal's p."}, "notes": ["Our DFT code projects the states on free atoms' orbitals, made orthogonal by Löwdin's method, and our own script averages over energy, so counts and shares are approximate.", "A shell's centre is the mean energy of the middle 80% of its filled states, over all its element's atoms, and its marks are the means around their 10% and 90% points. Its count includes its share of the bonds, so a formally empty shell has one too.", "Energies are from the Fermi level, and states are counted down to −12 eV, or −17 for B 2p. A shell may have gaps between its marks, so its centre is a mean and needn't be a level. Weight in a distant band can pull a mark far out, and the centre too.", "Densities of states are of both spins, and are converged to about 5%, except beside narrow peaks and in dips. Those at the Fermi level are averaged over about 0.1 eV, so beside a steep edge they take in its tail.", "The rest of the states lies in shells that aren't named, such as most elements' outer s, or in no orbital, as between the atoms. Most metals' empty p shells aren't projected on, so their neighbours' counts and shares take in part of that weight.", "These states are calculated without spin–orbit coupling, which would split Ir 5d."], "caution": "The crystal's structure or ground state is in some doubt; see the notes after the results.", "values": {"filled_shells": {"Ir 5d": {"electrons_per_atom": 7.8, "centre_eV": -3.67, "lower_mark_eV": -7.0, "upper_mark_eV": -0.7}, "B 2p": {"electrons_per_atom": 2.6, "centre_eV": -5.54, "lower_mark_eV": -7.9, "upper_mark_eV": -2.3}}, "states_at_the_fermi_level_per_eV_per_atom": 0.84, "mean_states_per_eV_per_atom_in_ranges_from_the_fermi_level": {"−1.5 to 0 eV": 0.75, "−0.3 to 0 eV": 0.88, "0 to 0.3 eV": 0.7, "0 to 1.5 eV": 0.46}, "shares_at_the_fermi_level_percent": {"Ir 5d": 89, "B 2p": 5, "the rest": 6}, "states_at_the_fermi_level_per_eV_per_atom_of_its_element": {"Ir 5d": 1.13, "B 2p": 0.12}}, "structure": {"cell": {"a": 8.612, "b": 10.273, "c": 6.616}, "sites": [["Ir", "16b", 0.0158, 0.1307, 0], ["Ir", "16b", 0.0651, 0.1145, 0.5737], ["B", "16b", 0.0475, 0.2263, 0.2825]], "relaxed_in": "r²SCAN", "starting_structure": "a calculated one from the Alexandria database"}, "ground_state": {"method": "r²SCAN", "program": "our DFT code", "energy_above_hull_meV_per_atom": 86, "magnetic_order": "none"}, "notes_on_the_results": {"notes": ["Within 1.5 eV of the Fermi level the density of states, per eV and atom and averaged over about 0.1 eV, is highest (0.93) at −0.25 eV. Within 1.5 eV of the Fermi level it is lowest (0.30) at the upper end of that range.", "The remaining notes are on the crystal's structure and ground state.", "The crystal lies 86 meV per atom above another structure of this formula, one from our own calculations in space group P2_1/m."]}, "run_times": {"this_property": ["Our DFT code, r²SCAN single point with density of states (12 atoms, 8×8×8 k-mesh, 14×14×14 k-mesh for the density of states): 59 s on 16 vCPUs (AMD EPYC)."]}}